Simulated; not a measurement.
{"material": "A free film of monoclinic (P2₁/c) Hf0.5Zr0.5O2 with (010) faces, 4 layers of cations thick, at its crystal's own lattice, bare", "series": ["A free film of Hf0.5Zr0.5O2 with faces that come from the fluorite cube's {100}, 4 layers of cations thick, at its crystal's own lattice, bare. What changes is the phase and its face.", "A free film of monoclinic (P2₁/c) Hf0.5Zr0.5O2 with (010) faces, at its crystal's own lattice, bare. What changes is the thickness.", "A free film of a compound in the phase monoclinic (P2₁/c) with (010) faces, 4 layers of cations thick, at its crystal's own lattice, bare. What changes is the compound."], "method": "Plane-wave PAW DFT in VASP 6.6.1, with static nuclei and a 600 eV cutoff, on a neutral periodic film of Zr4Hf4O16 with 14 Å of vacuum and a dipole correction. It was cut from the crystal's r²SCAN+rVV10 structure (indexed on a cell of 5.107, 5.209 and 5.268 Å at 90.0°, 99.2° and 90.0°), with a face of 5.107 × 5.268 Å at 80.8°. Hf and Zr fill alternate planes, which cross the film. Energies are on a 2×2 k-mesh that is shifted off Γ. Levels are on a 2×2 one with Γ, which can miss a band's edge, and so are HSE06's energies, as differences from r²SCAN+rVV10's. One-shot HSE06 is HSE06's energy and levels on r²SCAN+rVV10's orbitals, without self-consistency. There is no vibrational energy, substrate or electrode. The learned potential PET-MAD, with an electrostatic term of ours, relaxed 345 arrangements of a face on 1 cut between the layers of cations, with the inside held, and then 22 whole films. It also relaxed 19 starts made from the forms that like films take at another thickness or strain, in a smaller cell or in a like compound, or from its own with Hf and Zr exchanged. With steps from PET-MAD, r²SCAN+rVV10 relaxed 6 structures, and this is the lowest. The others ended +1.61, +1.61, +1.61, +1.95 and +1.95 eV from it. One that only DFT keeps may have little or no barrier against leaving its phase. No larger cell was searched, and no other phase unless this film or a like one fell into it. Every atom was free, with no symmetry. The other functionals' values are single points on that structure and on its crystal's. By our own marks, a film keeps its phase if at most a twentieth of its middle layers' bonds break, as few are new, and as vectors they lie within 0.42 Å of the crystal's on average. A bond that moves by over 1.2 Å counts as broken.", "known_errors": ["r²SCAN+rVV10's bare surface energies, as means over Wulff shapes, against 17 measured on oxides, nearly all by calorimetry on powders: 28% off on average (our mark is 25%), and 7 are too large in size; the changes between them are 79% off (mark 50%), and 37 of 49 go the right way. This missed our marks. The measurements disagree too: monoclinic ZrO2 has 3.45 J/m² by its heat of solution (Radha et al., 2009), and 1.93 by that of adsorbing water (Drazin and Castro, 2015).", "r²SCAN+rVV10's shifts of the outer atoms, against 18 from diffraction on TiO2, Al2O3, MgO and ZnO: 64% off on average (our mark is 40%), and 12 are too large in size; 16 of 18 have the right sign. This missed our marks.", "The crystals' ionisation energies in HSE06, one-shot or self-consistent, against 9 from photoemission on oxides and GaN: 7% off on average (our mark is 10%), and 3 are too large in size; the changes between them are 71% off (mark 50%), and 24 of 27 go the right way. This missed our marks.", "A search with twice the effort, from another seed, found a lower form, by over 0.02 J/m², in 0 of 40 bare films that keep their phase. The largest gain was 0.00 J/m², or 0% of their mean surface energy.", "The records give the forms so found, but a film with no such start may have missed as much.", "In PBEsol, Quantum ESPRESSO's energies for each area differ from VASP's by 1.1% on average, in 82 of our bare films.", "On average over the 306 of our bare Hf0.5Zr0.5O2 films that had both, one-shot HSE06 differs from self-consistent HSE06 by 0.2% in the energy for each area, +0.05 eV (+0.6%) in the ionisation energy and +0.13 eV (+2.4%) in the gap."], "doubts": ["Some of these results are doubtful; see the notes after them."], "thickness_at_the_crystal's_density_nm": 1.04, "r²SCAN+rVV10_phase": "Of the 42 bonds that its middle has as cut, it has broken 10, and it has made 4 new. As vectors they lie 0.79 Å from the crystal's. The coordination there is 6.3. So it has left its phase, as it was cut. Of the compound's crystals that we calculated, each turned and strained to fit, the nearest to its middle is tetragonal (P4₂/nmc), with the atoms a root-mean-square 0.25 Å off, and the next is polar orthorhombic (Pca2₁), at 0.38 Å. That is no close fit.", "energies": {"about": "The film's energy over that of its crystal, for the area of its two faces, so it's their mean.", "excess_energy_J_per_m2": {"r²SCAN+rVV10": 1.48, "r²SCAN": 1.255, "PBEsol": 1.206, "LDA": 1.473, "one-shot HSE06": 1.148, "HSE06": 1.148, "spread_as_percent_of_the_main_value": 22}, "the_compound's_usual_phase": "monoclinic (P2₁/c)", "the_film's_energy_over_that_phase's_crystal_meV_per_cation": {"r²SCAN+rVV10": 613.4, "r²SCAN": 520.1, "PBEsol": 500.0, "LDA": 610.4, "one-shot HSE06": 475.7, "HSE06": 475.8}}, "r²SCAN+rVV10_stress": {"about": "The film's stress beyond its crystal's, as the mean of its two faces. It's positive where a face would shrink, and x is along the cell's first axis.", "excess_stress_N_per_m": {"xx": 2.05, "yy": 5.93, "xy": 0.59}}, "levels_eV": {"the_top's_vacuum_over_the_bottom's": {"r²SCAN+rVV10": 0.0, "r²SCAN": 0.0, "PBEsol": 0.0, "LDA": 0.0, "HSE06": 0.0}, "about_the_edges": "Against the vacuum beside each face. The film's own edges are its last filled and first empty levels, wherever in the film they lie. The levels' k-mesh misses the film's lowest empty level, so its electron affinity and gap aren't given.", "the_film's_own_edges": {"r²SCAN+rVV10": {"top": {"ionisation_energy": 8.36}, "bottom": {"ionisation_energy": 8.36}}, "one-shot HSE06": {"top": {"ionisation_energy": 9.14}, "bottom": {"ionisation_energy": 9.14}}, "HSE06": {"top": {"ionisation_energy": 9.13}, "bottom": {"ionisation_energy": 9.13}}}}, "r²SCAN+rVV10_structure": {"about": "Coordinations are Hoppe's effective ones, with their weighted bond lengths. An anion's charge is Bader's, with its hydrogens'. A face's anions are those down to 1.2 Å under its outer layer of cations.", "space_group_within_0.05_A": "Pc", "its_cut_leaves_two_like_faces": true, "the_crystal": {"coordination": 6.7, "bond_A": 2.134, "bader_charge_e": 2.66, "anions": ["4 O on 3 cations at 2.09 Å, -1.31 e", "4 O on 4 cations at 2.20 Å, -1.36 e"]}, "layers_of_cations_from_the_top": {"coordination": [5.2, 6.3, 6.3, 5.2], "bond_A": [2.082, 2.136, 2.136, 2.082], "bader_charge_e": [2.62, 2.65, 2.65, 2.62]}, "spacings_between_them_A": [2.401, 2.734, 2.401], "their_changes_from_the_crystal's_percent": [-7.8, 5.0, -7.8], "each_face's_anions_and_any_foreign_ones_inside": {"top": ["2 O on 2 cations at 1.98 Å, -1.24 e", "2 O on 4 cations at 2.23 Å, -1.37 e"], "bottom": ["2 O on 2 cations at 1.98 Å, -1.24 e", "2 O on 4 cations at 2.23 Å, -1.37 e"]}, "cell_A": [[5.107, 0.0, 0.0], [0.842, 5.201, 0.0], [0.0, 0.0, 23.6]], "fractional_positions": {"O": "0.4820 0.5383 0.7040; 0.9899 0.0378 0.7039; 0.4898 0.0342 0.6268; 0.9836 0.5424 0.6263; 0.4882 0.5450 0.5928; 0.9945 0.0389 0.5923; 0.5652 0.1120 0.5172; 0.0561 0.6136 0.5157; 0.5561 0.6135 0.4843; 0.0652 0.1120 0.4828; 0.4946 0.0388 0.4077; 0.9883 0.5449 0.4072; 0.4836 0.5422 0.3737; 0.9898 0.0341 0.3732; 0.4898 0.0375 0.2961; 0.9819 0.5380 0.2960", "Zr": "0.7361 0.2886 0.6609; 0.2339 0.2888 0.5572; 0.7339 0.2887 0.4428; 0.2362 0.2884 0.3391", "Hf": "0.2366 0.7887 0.6584; 0.7331 0.7869 0.5586; 0.2331 0.7869 0.4414; 0.7366 0.7885 0.3416"}}, "notes_on_the_results": {"doubts": ["This film has left the phase that it was cut from, so its values are those of what it became, and its energy for each area isn't that phase's surface energy. "]}, "run_times": ["a crystal's r²SCAN+rVV10 relaxation in VASP, with steps from PET-MAD, 5 runs (12 to 24 atoms): 246 to 776 s each on 16 vCPUs (AMD EPYC, Intel Xeon).", "a search of the faces with the learned potential PET-MAD, 2 runs (24 atoms): 109 to 346 s each on 16 vCPUs (Intel Xeon).", "a film's r²SCAN+rVV10 relaxation in VASP, with steps from PET-MAD, 11 runs (24 atoms): 177 to 2,185 s each on 16 vCPUs (AMD EPYC, Intel Xeon).", "relaxations with the learned potential PET-MAD, 2 runs (24 atoms): 35 to 47 s each on 8 vCPUs (AMD EPYC).", "a film's single points in VASP, in r²SCAN+rVV10, r²SCAN, PBEsol and the LDA, with Bader's charges by critic2 (24 atoms): 380 s on 16 vCPUs (AMD EPYC).", "a film's one-shot HSE06 single point in VASP, after one in r²SCAN+rVV10 (24 atoms): 212 s on 16 vCPUs (AMD EPYC).", "a film's HSE06 single point in VASP, after one in r²SCAN+rVV10 (24 atoms): 953 s on 16 vCPUs (AMD EPYC).", "a crystal's single points in VASP, in r²SCAN+rVV10, r²SCAN, PBEsol and the LDA, with Bader's charges by critic2 (12 atoms): 145 s on 8 vCPUs (Intel Xeon).", "a crystal's one-shot HSE06 single point in VASP, after one in r²SCAN+rVV10, 2 runs (12 atoms): 94 to 210 s each on 8 vCPUs (AMD EPYC, Intel Xeon).", "a crystal's HSE06 single point in VASP, after one in r²SCAN+rVV10 (12 atoms): 1,157 s on 16 vCPUs (AMD EPYC).", "a crystal's single points in VASP, in r²SCAN+rVV10, r²SCAN, PBEsol and the LDA, with Bader's charges by critic2 (12 atoms): 322 s on 16 vCPUs (AMD EPYC).", "a crystal's HSE06 single point in VASP, after one in r²SCAN+rVV10 (12 atoms): 929 s on 32 vCPUs (AMD EPYC)."]}